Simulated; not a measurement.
{"formula": "Pt2Ag3", "space_group": "Pm", "property": "Bader charges", "method": {"name": "r²SCAN, with Bader's analysis of the density", "program": "our DFT code", "known_error": "In our tests on over 100 crystals, our DFT code's and VASP's mean charges of an element differed by 0.01 e in the median, and by about 0.3 e at most, in perchlorates, where our DFT code's match a calculation with all the electrons."}, "notes": ["Sites are numbered by element in the order of the structure's list, and are given only where an element's atoms differ by 0.05 e or more.", "A Bader charge is not an oxidation state: in a salt it's usually smaller, and in an alloy it also counts how the atoms share the space.", "Our own script averages the atoms' charges, and gives any maximum of the density on a bond between two like atoms of a non-metal or metalloid to those atoms.", "Electrons between the atoms, as in an electride, count as an atom's unless the density has a maximum there.", "The values leave out spin–orbit coupling."], "caution": "The crystal's structure or ground state is in some doubt; see the notes after the results.", "structure": {"cell": {"a": 7.064, "b": 2.806, "c": 8.559, "beta": 106.09}, "sites": [["Pt", "1a", 0, 0, 0], ["Pt", "1a", 0.1928, 0, 0.6072], ["Pt", "1a", 0.399, 0, 0.1835], ["Pt", "1b", 0.2868, 0.5, 0.8957], ["Ag", "1a", 0.5894, 0, 0.7965], ["Ag", "1a", 0.7944, 0, 0.3987], ["Ag", "1b", 0.1001, 0.5, 0.3019], ["Ag", "1b", 0.4869, 0.5, 0.4884], ["Ag", "1b", 0.7029, 0.5, 0.0956], ["Ag", "1b", 0.8878, 0.5, 0.7003]], "relaxed_in": "r²SCAN", "starting_structure": "a calculated one from the Alexandria database"}, "values": {"mean_charges_e": {"Pt": -0.25, "Ag": 0.16}, "charges_of_unlike_sites_e": {"Pt1": -0.27, "Pt2": -0.31, "Pt3": -0.27, "Pt4": -0.13, "Ag1": 0.16, "Ag2": 0.12, "Ag3": 0.2, "Ag4": 0.15, "Ag5": 0.18, "Ag6": 0.18}, "mean_basin_volumes_Å3": {"Pt": 17.6, "Ag": 15.5}}, "ground_state": {"method": "r²SCAN", "program": "our DFT code", "energy_above_hull_meV_per_atom": 39, "magnetic_order": "none"}, "notes_on_the_results": {"notes": ["The remaining notes are on the crystal's structure and ground state.", "Another structure of this formula, one from Alexandria in space group R-3m, lies 38 meV per atom below the crystal."]}, "run_times": {"this_property": ["Our DFT code, r²SCAN single point with Bader charges (10 atoms, 540 k-points): 30 s on 16 vCPUs (Intel Xeon)."]}}